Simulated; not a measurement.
{"title": "NH₃ forming from NH₂ and a neighbouring NH, on bare cubic TaN(100), distorted (after 3 HBr)", "sort": "an anion's removal by a neighbour's proton", "process": "chemical etching, by neutral molecules or atoms in a vacuum, with no ions, light or solvent", "equation": "*NH₂ + *NH → *N + NH₃(g)", "notation": "A star marks an atom that is bound to the rest of the solid, a dot a dangling bond, and (g) one molecule or atom in the gas.", "surface": "bare cubic TaN(100), distorted. The surface had already been through *Ta + *N + HBr(g) → *Ta–Br + *N–H. Then came *Ta + *NH + HBr(g) → *Ta–Br + *NH–H. Then came *Ta + *N + HBr(g) → *Ta–Br + *N–H. Each earlier step gave the lowest such product that a search found, whatever its barrier. Their halogens were then tried in other places nearby, which gave no form over 0.1 eV lower.", "series": [{"series": "An anion takes a neighbour's proton and leaves (the earlier steps: 3 × HBr)", "what_changes": "the surface and its site", "here": "bare cubic TaN(100), distorted; NH₂"}], "method": {"slab": "The slab was cut from the bulk crystal, with 3 atomic layers. The lowest is held at the bulk's places. The best arrangements from annealing with the learned potential PET-MAD-S were at most 0.01 eV lower in DFT. For this record DFT relaxed all but the 32 held atoms of the slab's 102 (Ta₄₈N₄₈H₃Br₃), in a periodic cell of 12.41 by 12.41 Å at 90° (1.54 nm²) that is 20 Å high.", "dft": "Plane-wave PAW DFT, with a cutoff of 510 eV (around which the plane waves fade out), a 3×3 mesh of k-points centred on Γ, Gaussian smearing of 0.2 eV and a dipole correction. Each gas is one molecule in a box, at the same cutoff. Structures were converged on r²SCAN+rVV10's own forces, to 0.03 eV/Å unless a doubt says otherwise, by our optimiser, in which a learned potential only chooses the next point. Each energy is then a single point with a search for lower electronic states, magnetic ones included. The values in rev-vdW-DF2 and RPBE are such single points on r²SCAN+rVV10's structures, and not those methods' own minima or saddles. RPBE has no dispersion term, so can put a state that dispersion binds, as it does a large adsorbed molecule, far too high.", "search": "Paths were searched with the potential PET-MAD (PET-MAD-S 1.6, learned from r²SCAN without spin), with D3(BJ) added. From 1 choice of reacting atoms it relaxed 96 poses with the bonds half made, tried to climb from 2 of them to saddles, and drove the bonds from 10 other starts, and found 12 paths, repeats included. 3 of the lowest paths were then tried in DFT. The record gives the lowest, preferring those without side reactions. Each saddle has a negative curvature in DFT, and was followed down on both sides. A lower path, or another reaction altogether, may exist. Beside those counts, a second search from 21 new starts, with another learned potential, offered DFT one further path. The lowest product was also sought by a second search, from new starts.", "zero_point_terms": "They are harmonic, from the vibrations of 16 atoms at and around the reacting bonds, with all the others held.", "warnings": "The optimiser's points go through the program's interface for dynamics, which can warn of a trajectory's energy whenever the search jumps to an unrelated structure. A real change of electronic state at a given structure shows against its single point, and is then listed as a doubt."}, "known_errors": ["This sort of step hasn't been checked against measurements. Where 17 saddles from the same search were set against experiments, mostly for small molecules on silicon and metals, r²SCAN+rVV10's energy from the gas was off by 0.38 eV on average (70% of their mean size), and too low in 16. In a related check of 14 measured bonds of H, O, Cl and I atoms to metals, r²SCAN+rVV10 overbound by a mean 12% (28% in the four with a halogen), where RPBE erred by 5%.", "In a random 44 steps with a whole barrier, a harder search from another seed moved that by a mean 0.04 eV (3%), and lowered no highest saddle by over 0.05 eV, but in two it found only a barrier 0.3 or 0.5 eV (5 or 48%) higher. Of eight with a partial or stray path, it lowered one by 1.05 eV (75% of those barriers' mean). Of 11 with no barrier, it gave a saddle in one. ", "Energies are electronic ones, extrapolated to no smearing, with no zero-point, thermal or entropy terms and no spin–orbit coupling. They hold for this slab and coverage, and the slab's size wasn't varied for this case.", "A surface that earlier steps prepared may not be in its lowest form. "], "doubts": ["Real cubic TaN has vacancies. This perfect, thin slab distorts, which lifts one top N in four and lowers the energy by about 0.17 eV for each top Ta. That pattern is this cell's, not a measured one, and an adsorbate can change it.", "Some of these results are doubtful; see the notes after them."], "reacting_bonds": {"mechanism_searched": "A proton moves from NH to NH₂, which leaves as NH₃.", "site_and_mechanism": "directly", "bonds_to_form": ["N85–H102"], "bonds_to_break": ["N89–H102"], "bonds_free_to_break_or_stay": ["N85–Ta73", "N85–Ta74"]}, "outcome": "One saddle was found on the path. The step's largest rise is from the path's end to the products apart.", "values": [{"quantity": "barrier, for a later part of the step", "definition": "The energy of the saddle less that of the surface before the step. The path itself starts 0.40 eV above the latter, and no barrier between those two was calculated.", "eV": {"r²SCAN+rVV10": 0.6, "rev-vdW-DF2": 0.56, "RPBE": 0.49}, "agreement": "The slab's 2 methods with dispersion span 0.04 eV, or 7% of r²SCAN+rVV10's value.", "zero_point_term_to_add_eV": {"r²SCAN+rVV10": -0.13}}, {"quantity": "reverse barrier, for a part of the step", "definition": "The energy of the saddle less that of the path's end.", "eV": {"r²SCAN+rVV10": 1.51, "rev-vdW-DF2": 1.6, "RPBE": 1.68}, "agreement": "The slab's 2 methods with dispersion span 0.09 eV, or 6% of r²SCAN+rVV10's value.", "zero_point_term_to_add_eV": {"r²SCAN+rVV10": -0.19}}, {"quantity": "largest rise", "definition": "Each method's own largest rise from one state to a later one, between the reactants and the products, among the states that it calculated. In r²SCAN+rVV10 it's from the path's end to the products apart. In r²SCAN+rVV10 its surface after the step lies 0.16 eV above the lowest product found, so a better way to the gas may need up to that much less.", "eV": {"r²SCAN+rVV10": 1.96, "rev-vdW-DF2": 1.78, "RPBE": 1.25}, "agreement": "The slab's 2 methods with dispersion span 0.18 eV, or 9% of r²SCAN+rVV10's value.", "zero_point_term_to_add_eV": {"r²SCAN+rVV10": -0.14}}, {"quantity": "reaction energy", "definition": "The energy of the products apart less that of the surface before the step. It's negative where the step releases energy. The surface after was relaxed from this path's end, and may not be in its lowest form.", "eV": {"r²SCAN+rVV10": 1.06, "rev-vdW-DF2": 0.75, "RPBE": 0.06}, "agreement": "The slab's 2 methods with dispersion agree on the sign, and span 0.31 eV, or 29% of r²SCAN+rVV10's value. RPBE, without dispersion, has the same sign as r²SCAN+rVV10.", "zero_point_term_to_add_eV": {"r²SCAN+rVV10": -0.08}}, {"quantity": "reaction energy to the lowest product found", "definition": "The same equation's energy, to the lowest product of a separate search over sites and conformers, which a learned potential proposed and DFT relaxed. No path to that product was calculated. This case's series take this value. Its route or site: directly. In it Ta73 is bonded to N57, N88, N92, N89 and Br99; Ta74 is bonded to N90, N58, N86, N89 and Br99; N89 is bonded to Ta46, Ta78, Ta73, Ta77 and Ta74. The lowest product also has Ta73–Br99 and Ta74–Br99 formed, and Ta70–Br99 parted, which its energy includes.", "eV": {"r²SCAN+rVV10": 0.9, "rev-vdW-DF2": 0.66, "RPBE": -0.04}, "agreement": "The slab's 2 methods with dispersion agree on the sign, and span 0.24 eV, or 27% of r²SCAN+rVV10's value. RPBE, without dispersion, has the opposite sign to r²SCAN+rVV10."}, {"quantity": "reaction energy before anything leaves", "definition": "The energy of the path's end less that of the surface before the step.", "eV": {"r²SCAN+rVV10": -0.91, "rev-vdW-DF2": -1.04, "RPBE": -1.19}, "agreement": "The slab's 2 methods with dispersion agree on the sign, and span 0.13 eV, or 14% of r²SCAN+rVV10's value. RPBE, without dispersion, has the same sign as r²SCAN+rVV10.", "zero_point_term_to_add_eV": {"r²SCAN+rVV10": 0.06}}, {"quantity": "desorption energy of what leaves", "definition": "The energy of the products apart less that of the path's end. It includes the surface's relaxation afterwards, and no barrier to it was searched for. In r²SCAN+rVV10 its surface after the step lies 0.16 eV above the lowest product found, so a better way to the gas may need up to that much less.", "eV": {"r²SCAN+rVV10": 1.96, "rev-vdW-DF2": 1.78, "RPBE": 1.25}, "agreement": "The slab's 2 methods with dispersion agree on the sign, and span 0.18 eV, or 9% of r²SCAN+rVV10's value. RPBE, without dispersion, has the same sign as r²SCAN+rVV10.", "zero_point_term_to_add_eV": {"r²SCAN+rVV10": -0.14}}], "notes": ["rev-vdW-DF2's values are less sure, since the program warned of the surface before the step, the saddle, the path's end and the surface after the step (density in vacuum).", "In rev-vdW-DF2 the atoms' moments differ much from r²SCAN+rVV10's in the surface before the step, the saddle, the path's end and the surface after the step.", "RPBE's values are less sure, since the program warned of the surface before the step, the saddle, the path's end and the surface after the step (density in vacuum).", "In RPBE the atoms' moments differ much from r²SCAN+rVV10's in the surface after the step."], "states": {"about": "All of these are r²SCAN+rVV10's, unless a key names another method. An atom's number is its place in the cell, and a bonded neighbour is any atom within about 1.3 times the sum of the covalent radii, which at a saddle can be a mere contact. Energies count from the surface before the step, with any arriving gas far away. An imaginary wavenumber is from DFT's curvature along a direction that the optimiser's model gave, so its size is a lower limit. Stiff vibrations are the harmonic ones above 1300 cm⁻¹, of the atoms around the reacting bonds alone. Atoms' moments are Hirshfeld's. Where a molecule has no bound empty level, its LUMO is a state of its box. A d band's centre is taken from 10 eV below the Fermi level to 5 eV above. The dipole is the whole cell's, and is positive where its positive end is on top.", "in_order": [{"state": "the surface before the step", "is": "a minimum", "energy_eV": 0.0, "lengths_Å": {"N85–H102": 2.25, "N89–H102": 1.03, "N85–Ta73": 2.21, "N85–Ta74": 2.23}, "stiff_vibrations_per_cm": [1577, 3268, 3353, 3424], "bonded_neighbours_Å": {"Ta73": "N88 2.10, N57 2.14, N85 2.21, N92 2.24, N89 2.37", "Ta74": "N58 2.16, N86 2.16, N90 2.19, N85 2.23, N89 2.41", "N85": "H100 1.02, H98 1.02, Ta73 2.21, Ta74 2.23", "N89": "H102 1.03, Ta46 2.27, Ta78 2.31, Ta77 2.34, Ta73 2.37, Ta74 2.41", "H102": "N89 1.03"}, "bader_charges_e": {"Ta73": 1.84, "Ta74": 1.78, "N85": -1.37, "N89": -1.68, "H102": 0.4}, "moments_muB": {"cell": 0.45, "Ta73": 0.04, "Ta74": 0.04, "N85": 0.0, "N89": 0.0, "H102": 0.0}, "work_function_eV": 4.43, "d_band_centres_from_the_fermi_level_eV": {"Ta73": -0.02, "Ta74": 0.03}, "cell's_moment_by_method_muB": {"r²SCAN+rVV10": 0.5, "rev-vdW-DF2": 0.0, "RPBE": 0.0}, "dipole_e_Å": -0.57}, {"state": "the path's start", "is": "a minimum", "energy_eV": 0.4, "lengths_Å": {"N85–H102": 2.06, "N89–H102": 1.04, "N85–Ta73": 2.0, "N85–Ta74": 3.72}}, {"state": "the saddle", "is": "a saddle", "energy_eV": 0.6, "lengths_Å": {"N85–H102": 1.45, "N89–H102": 1.23, "N85–Ta73": 2.1, "N85–Ta74": 3.55}, "angles_deg": {"N89–H102–N85": 153, "Ta73–N85–H102": 75, "Ta74–N85–H102": 43}, "imaginary_wavenumber_per_cm": 1231, "stiff_vibrations_per_cm": [1313, 1439, 1559, 3452, 3540], "bonded_neighbours_Å": {"Ta73": "N88 2.07, N85 2.10, N92 2.21, N57 2.22, N89 2.49, H102 2.23", "Ta74": "N58 2.09, N90 2.13, N86 2.15, N89 2.32", "N85": "H98 1.02, H100 1.02, Ta73 2.10", "N89": "H102 1.23, Ta78 2.21, Ta46 2.24, Ta74 2.32, Ta77 2.39, Ta73 2.49", "H102": "N89 1.23, Ta73 2.23"}, "bader_charges_e": {"Ta73": 1.78, "Ta74": 1.57, "N85": -1.32, "N89": -1.76, "H102": 0.48}, "moments_muB": {"cell": -0.31, "Ta73": 0.01, "Ta74": 0.02, "N85": 0.0, "N89": 0.0, "H102": 0.0}, "work_function_eV": 4.41, "dipole_e_Å": -0.58}, {"state": "the path's end", "is": "a minimum", "energy_eV": -0.91, "lengths_Å": {"N85–H102": 1.02, "N89–H102": 2.73, "N85–Ta73": 2.25, "N85–Ta74": 3.85}, "stiff_vibrations_per_cm": [1629, 1648, 3314, 3405, 3465], "bonded_neighbours_Å": {"Ta73": "N88 2.17, N57 2.21, N89 2.21, N92 2.23, N85 2.25", "Ta74": "N58 2.10, N90 2.13, N86 2.18, N89 2.26", "N85": "H102 1.02, H100 1.02, H98 1.02, Ta73 2.25", "N89": "Ta46 2.17, Ta78 2.20, Ta73 2.21, Ta74 2.26, Ta77 2.34", "H102": "N85 1.02"}, "bader_charges_e": {"Ta73": 1.74, "Ta74": 1.55, "N85": -1.2, "N89": -1.75, "H102": 0.41}, "moments_muB": {"cell": -0.52, "Ta73": 0.0, "Ta74": 0.01, "N85": 0.0, "N89": 0.0, "H102": 0.0}, "work_function_eV": 4.22, "dipole_e_Å": -0.42}, {"state": "the surface after the step", "is": "a minimum", "bonded_neighbours_Å": {"Ta73": "N57 2.09, N88 2.15, N89 2.17, N92 2.20", "Ta74": "N58 2.10, N90 2.13, N86 2.20, N89 2.26", "N89": "Ta73 2.17, Ta78 2.22, Ta46 2.22, Ta74 2.26, Ta77 2.32"}, "bader_charges_e": {"Ta73": 1.61, "Ta74": 1.58, "N89": -1.77}, "moments_muB": {"cell": -0.51, "Ta73": 0.01, "Ta74": 0.02, "N89": 0.0}, "work_function_eV": 4.42, "dipole_e_Å": -0.57, "other_bonds_since_the_reactants": "Ta69–Br99 formed"}, {"state": "the leaving gas", "is": "a molecule of NH₃", "lengths_Å": {"N85–H102": 1.01}, "stiff_vibrations_per_cm": [1669, 1669, 3474, 3591, 3592], "bonded_neighbours_Å": {"N85": "H98 1.01, H102 1.01, H100 1.01", "H102": "N85 1.01"}, "bader_charges_e": {"N85": -1.05, "H102": 0.35}, "homo_lumo_gap_eV": {"r²SCAN+rVV10": 6.23}}]}, "structures": {"about": "Positions in Å of the reacting groups and the atoms that hold them, with the vacuum along +z. The minima and saddles are r²SCAN+rVV10's. The slab is periodic in its plane, so two bonded atoms may be printed a cell apart.", "the path's start": "Ta46 12.33 6.01 8.13; N57 10.65 4.58 8.07; N58 10.99 7.72 8.10; Ta73 10.72 4.49 10.35; Ta74 10.93 8.00 10.17; Ta77 14.15 4.48 10.22; Ta78 14.10 7.91 10.37; N85 10.88 4.94 12.29; N86 9.37 9.38 10.52; N88 9.17 3.15 10.48; N89 12.57 6.30 10.34; N90 12.50 9.39 10.64; N92 12.45 3.12 10.47; H98 11.40 4.39 12.96; H100 10.19 5.50 12.78; H102 12.29 6.07 11.31", "the saddle": "Ta46 12.35 6.02 8.15; N57 10.64 4.59 8.05; N58 11.00 7.73 8.09; Ta73 10.77 4.50 10.26; Ta74 10.97 7.98 10.17; Ta77 14.13 4.50 10.22; Ta78 14.04 7.88 10.39; N85 11.16 5.10 12.24; N86 9.37 9.38 10.50; N88 9.19 3.20 10.52; N89 12.53 6.27 10.36; N90 12.48 9.39 10.69; N92 12.47 3.10 10.47; H98 11.61 4.45 12.88; H100 10.47 5.64 12.76; H102 12.06 5.89 11.43", "the path's end": "Ta46 12.36 6.02 8.15; N57 10.65 4.62 8.04; N58 11.01 7.74 8.09; Ta73 10.91 4.65 10.23; Ta74 10.99 7.94 10.18; Ta77 14.07 4.53 10.23; Ta78 13.96 7.83 10.37; N85 10.95 4.85 12.47; N86 9.37 9.36 10.51; N88 9.26 3.27 10.52; N89 12.46 6.22 10.31; N90 12.45 9.39 10.74; N92 12.45 3.07 10.51; H98 10.94 3.92 12.91; H100 10.13 5.36 12.80; H102 11.77 5.36 12.80"}, "notes_on_the_results": {"doubts": ["The program warned of the lowest product in rev-vdW-DF2 (density in vacuum).", "The program warned of the lowest product in RPBE (density in vacuum).", "By the path's start N85 has already moved by over 1 Å, with Ta74–N85 parted. No saddle was located for that, and one may lie higher.", "The program warned of the electronic state or energy of the surface before the step (unconfirmed state).", "The program warned of the electronic state or energy of the saddle (unconfirmed state)."]}, "run_times": ["search for the lowest product with the learned potential PET-MAD and D3(BJ), 4 runs (98 to 102 atoms): 200 to 332 s each on 16 vCPUs (AMD EPYC, Intel Xeon).", "r²SCAN+rVV10 relaxation, with the learned potential PET-MAD choosing the steps (96 atoms): 304 s on 16 vCPUs (AMD EPYC).", "r²SCAN+rVV10 single point, with a search for lower electronic states (96 atoms): 5,437 s on 16 vCPUs (AMD EPYC).", "r²SCAN+rVV10 relaxation of a molecule in the DFT code, with the learned potential PET-MAD choosing the steps, 3 runs (2 to 4 atoms): 11 to 21 s each on 8 vCPUs (AMD EPYC, AMD EPYC 9755).", "r²SCAN+rVV10 single point of a molecule in the DFT code, with a search for lower electronic states, 3 runs (2 to 4 atoms): 13 to 24 s each on 8 vCPUs (AMD EPYC, AMD EPYC 9755).", "r²SCAN+rVV10 relaxation, with the learned potential PET-MAD choosing the steps, 15 runs (98 to 102 atoms): 1,367 to 7,609 s each on 32 vCPUs (AMD EPYC, AMD EPYC 9755, Intel Xeon, Intel Xeon 6975P-C).", "r²SCAN+rVV10 single point, with a search for lower electronic states, 18 runs (98 to 102 atoms): 888 to 6,007 s each on 32 vCPUs (AMD EPYC, AMD EPYC 9755, Intel Xeon, Intel Xeon 6975P-C, Intel Xeon Platinum 8259CL).", "relaxations with the learned potential PET-MAD and D3(BJ), 3 runs (98 to 102 atoms): 204 to 448 s each on 8 vCPUs (AMD EPYC, Intel Xeon).", "search for the step's paths with the learned potential PET-MAD and D3(BJ) (102 atoms): 783 s on 16 vCPUs (AMD EPYC).", "starts for a second search with the learned potential PET-MAD and D3(BJ) (102 atoms): 250 s on 8 vCPUs (AMD EPYC).", "searches for saddles and their ends with a learned potential, and not DFT (102 atoms): 48 s on one shared H100.", "single points on a second search's paths with the learned potential PET-MAD and D3(BJ) (102 atoms): 81 s on 4 vCPUs (Intel Xeon).", "r²SCAN+rVV10 search for saddles and their ends in the DFT code, with the learned potential PET-MAD choosing the steps (102 atoms): 17,235 s on 32 vCPUs (AMD EPYC 9755).", "first guesses at the step's saddles with the learned potential PET-MAD and D3(BJ) (102 atoms): 215 s on 16 vCPUs (AMD EPYC).", "relaxations with a learned potential, and not DFT (98 atoms): 13 s on one shared H100.", "checks of the proposed structures with the learned potential PET-MAD and D3(BJ) (102 atoms): 70 s on 8 vCPUs (Intel Xeon).", "rev-vdW-DF2 single point, with a search for lower electronic states, 2 runs (98 to 102 atoms): 617 to 861 s each on 32 vCPUs (AMD EPYC 9755, Intel Xeon 6975P-C).", "RPBE single point, with a search for lower electronic states, 2 runs (98 to 102 atoms): 1,137 to 2,113 s each on 32 vCPUs (AMD EPYC 9755, Intel Xeon 6975P-C).", "rev-vdW-DF2 single point of a molecule in the DFT code, with a search for lower electronic states (4 atoms): 12 s on 8 vCPUs (AMD EPYC).", "RPBE single point of a molecule in the DFT code, with a search for lower electronic states (4 atoms): 9 s on 8 vCPUs (AMD EPYC).", "rev-vdW-DF2 single points on 3 structures in the DFT code, with a search for lower electronic states (102 atoms): 2,341 s on 32 vCPUs (AMD EPYC 9755).", "RPBE single points on 3 structures in the DFT code, with a search for lower electronic states (102 atoms): 5,514 s on 32 vCPUs (AMD EPYC 9755).", "r²SCAN+rVV10 force constants by finite differences in the DFT code, 4 runs (98 to 102 atoms): 8,011 to 14,017 s each on 32 vCPUs (AMD EPYC 9755, Intel Xeon, Intel Xeon 6975P-C).", "r²SCAN+rVV10 force constants by finite differences in the DFT code (4 atoms): 50 s on 8 vCPUs (AMD EPYC)."]}